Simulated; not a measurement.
{"material": "amorphous AlPrO₃ on GaN", "family": "amorphous insulators on GaN and silicon carbide", "design": {"channel": "GaN", "host": "Al", "guest": "Pr", "share": 0.5, "nitrogen": 0}, "what": "one periodic stack of amorphous AlPrO₃ and GaN(0001), with two interfaces", "formula": "Al22Ga120Pr22H18N120O75", "method": "Quenched from the melt with the learned potential PET-MAD, and partly relaxed in r²SCAN (our DFT code) with the channel's inner planes held. The barriers use this stack's line-up, HSE06 edges for the channel, and dielectric-dependent PBE0 edges for the vibrating glass. The channel is two mirrored halves, whose backs are capped with hydrogen and face each other across a gap.", "check_against_measurements": {"summary": "Barriers for holes were compared with 18 photoemission values from three groups, mostly of simple oxides on GaN. A change of insulator within one group's values was 0.63 eV off, against 1.03 eV for predicting no change, but among the metal oxides alone it was hardly better than predicting no change. Barriers for electrons failed the same check (1.6 eV off, no better than no change), and oxynitrides, the interface's own dipole and the other properties are unchecked.", "properties": {"barrier for holes": {"bar": "missed, with an error in a change of 0.63 eV, where 0.5 was allowed and predicting no change gives 1.03", "least_change_taken_as_resolved": "0.65 eV"}}, "failed": {"barrier for electrons": "an error in a change of 1.63 eV, against a bar of 0.50 and 1.60 for predicting no change"}}, "known_limit": "Against 12 measured cases on GaN and SiC, ten of this method's conduction edges were within about 0.8 eV, as often high as low. MgO's was about 3 eV too low, and that of an oxide of Al and Ti 1.5 eV too high. So a change in the barrier for electrons between insulators was no better than predicting none. Where our DFT code holds a lanthanide's 4f shell in the core, it uses pslibrary's PAW files with an added f projector. That projector was set by agreement with VASP, so a repeat in VASP isn't wholly independent.", "caveats": ["The learned potential treated Pr as La. DFT has Pr with its 4f shell in the core, so the edges leave out any 4f levels.", "By our own rule, a cell is partly crystallised if its cations' strongest Bragg peak is over half a perfect crystal's. Glassy ones have 0.15 to 0.4 of it, and some lie between.", "The hybrid's gaps of these glasses can miss those of real films by about 2 eV either way. Silica's is 9.9 eV against a measured 8.9 (Afanas'ev and Stesmans, 2000), and MgO's barriers on GaN are 2.3 eV for holes and 0.1 for electrons, against a measured 1.2 and 2.8 (Supardan and colleagues, 2019)."], "against_photoemission": "This very pair wasn't compared. In the check's Al₂O₃ on GaN, the insulator's conduction edge over the channel's valence edge is 0.13 eV above the median of 3 series of measurements (whose values span 0.8 eV), and the barrier for holes is within 0.1 eV of the median of 2 series of measurements (whose values span 0.8 eV). In the check's Al₀.₆₄Ti₀.₃₆O₁.₆₈ on GaN, the insulator's conduction edge over the channel's valence edge is 1.55 eV above one group's measured value, and the barrier for holes is 0.66 eV above one group's measured value. This design may miss by another amount.", "quench_ps": 13.8, "partly_crystallised": false, "strongest_bragg_peak_of_the_cations": 0.221, "barriers_ev": {"electrons": 2.277, "holes": 0.54}, "r2scan_gap_at_one_k_point_ev": 1.984, "largest_force_left_ev_angstrom": 0.116, "structure_from_learned_potential": {"lattice_angstrom": [[9.567, 5.524, 0.0], [-9.567, 5.524, 0.0], [0.0, 0.0, 47.656]], "sites_fractional": [["Ga", 0.9977, 0.5009, 0.5883], ["Ga", 0.1671, 0.8343, 0.5815], ["Ga", 0.0004, 0.0027, 0.5892], ["Ga", 0.1683, 0.3326, 0.5904], ["Ga", 0.3285, 0.6639, 0.5924], ["Ga", 0.3348, 0.1674, 0.589], ["Ga", 0.4983, 0.5041, 0.5892], ["Ga", 0.6675, 0.837, 0.5872], ["Ga", 0.4995, 0.9977, 0.5904], ["Ga", 0.664, 0.3312, 0.5868], ["Ga", 0.8276, 0.6632, 0.5869], ["Ga", 0.836, 0.1681, 0.5875], ["N", 0.1658, 0.6666, 0.5751], ["N", 0.3358, 1.0, 0.5751], ["N", 0.1666, 0.1665, 0.575], ["N", 0.3305, 0.5008, 0.5761], ["N", 0.4951, 0.8301, 0.5767], ["N", 0.4997, 0.3367, 0.5758], ["N", 0.6652, 0.6681, 0.5742], ["N", 0.836, 0.0021, 0.5745], ["N", 0.6646, 0.1642, 0.5749], ["N", 0.8305, 0.4988, 0.5742], ["N", 0.9975, 0.8326, 0.5762], ["N", 0.0036, 0.3368, 0.5761], ["Ga", 0.1673, 0.6648, 0.5337], ["Ga", 0.336, 0.0021, 0.5335], ["Ga", 0.1667, 0.1673, 0.5345], ["Ga", 0.3327, 0.5001, 0.535], ["Ga", 0.4985, 0.8324, 0.535], ["Ga", 0.4999, 0.3345, 0.5344], ["Ga", 0.6656, 0.6663, 0.5337], ["Ga", 0.8338, 0.0003, 0.5338], ["Ga", 0.6664, 0.1659, 0.5341], ["Ga", 0.8331, 0.4996, 0.5336], ["Ga", 0.9982, 0.8337, 0.5335], ["Ga", 0.0012, 0.3336, 0.5346], ["N", 0.0, 0.5, 0.5208], ["N", 0.1667, 0.8333, 0.5208], ["N", 0.0, 0.0, 0.5208], ["N", 0.1667, 0.3333, 0.5208], ["N", 0.3333, 0.6667, 0.5208], ["N", 0.3333, 0.1667, 0.5208], ["N", 0.5, 0.5, 0.5208], ["N", 0.6667, 0.8333, 0.5208], ["N", 0.5, 0.0, 0.5208], ["N", 0.6667, 0.3333, 0.5208], ["N", 0.8333, 0.6667, 0.5208], ["N", 0.8333, 0.1667, 0.5208], ["Ga", 0.0, 0.5, 0.4798], ["Ga", 0.1667, 0.8333, 0.4798], ["Ga", 0.0, 0.0, 0.4798], ["Ga", 0.1667, 0.3333, 0.4798], ["Ga", 0.3333, 0.6667, 0.4798], ["Ga", 0.3333, 0.1667, 0.4798], ["Ga", 0.5, 0.5, 0.4798], ["Ga", 0.6667, 0.8333, 0.4798], ["Ga", 0.5, 0.0, 0.4798], ["Ga", 0.6667, 0.3333, 0.4798], ["Ga", 0.8333, 0.6667, 0.4798], ["Ga", 0.8333, 0.1667, 0.4798], ["N", 0.1667, 0.6667, 0.4663], ["N", 0.3333, 1.0, 0.4663], ["N", 0.1667, 0.1667, 0.4663], ["N", 0.3333, 0.5, 0.4663], ["N", 0.5, 0.8333, 0.4663], ["N", 0.5, 0.3333, 0.4663], ["N", 0.6667, 0.6667, 0.4663], ["N", 0.8333, 1.0, 0.4663], ["N", 0.6667, 0.1667, 0.4663], ["N", 0.8333, 0.5, 0.4663], ["N", 0.0, 0.8333, 0.4663], ["N", 1.0, 0.3333, 0.4663], ["Ga", 0.1667, 0.6667, 0.4253], ["Ga", 0.3333, 1.0, 0.4253], ["Ga", 0.1667, 0.1667, 0.4253], ["Ga", 0.3333, 0.5, 0.4253], ["Ga", 0.5, 0.8333, 0.4253], ["Ga", 0.5, 0.3333, 0.4253], ["Ga", 0.6667, 0.6667, 0.4253], ["Ga", 0.8333, 1.0, 0.4253], ["Ga", 0.6667, 0.1667, 0.4253], ["Ga", 0.8333, 0.5, 0.4253], ["Ga", 0.0, 0.8333, 0.4253], ["Ga", 1.0, 0.3333, 0.4253], ["N", 0.0, 0.5, 0.4118], ["N", 0.1667, 0.8333, 0.4118], ["N", 0.0, 0.0, 0.4118], ["N", 0.1667, 0.3333, 0.4118], ["N", 0.3333, 0.6667, 0.4118], ["N", 0.3333, 0.1667, 0.4118], ["N", 0.5, 0.5, 0.4118], ["N", 0.6667, 0.8333, 0.4118], ["N", 0.5, 0.0, 0.4118], ["N", 0.6667, 0.3333, 0.4118], ["N", 0.8333, 0.6667, 0.4118], ["N", 0.8333, 0.1667, 0.4118], ["Ga", 0.0, 0.5, 0.3708], ["Ga", 0.1667, 0.8333, 0.3708], ["Ga", 0.0, 0.0, 0.3708], ["Ga", 0.1667, 0.3333, 0.3708], ["Ga", 0.3333, 0.6667, 0.3708], ["Ga", 0.3333, 0.1667, 0.3708], ["Ga", 0.5, 0.5, 0.3708], ["Ga", 0.6667, 0.8333, 0.3708], ["Ga", 0.5, 0.0, 0.3708], ["Ga", 0.6667, 0.3333, 0.3708], ["Ga", 0.8333, 0.6667, 0.3708], ["Ga", 0.8333, 0.1667, 0.3708], ["N", 0.1667, 0.6667, 0.3573], ["N", 0.3333, 1.0, 0.3573], ["N", 0.1667, 0.1667, 0.3573], ["N", 0.3333, 0.5, 0.3573], ["N", 0.5, 0.8333, 0.3573], ["N", 0.5, 0.3333, 0.3573], ["N", 0.6667, 0.6667, 0.3573], ["N", 0.8333, 1.0, 0.3573], ["N", 0.6667, 0.1667, 0.3573], ["N", 0.8333, 0.5, 0.3573], ["N", 0.0, 0.8333, 0.3573], ["N", 1.0, 0.3333, 0.3573], ["H", 0.3333, 1.0, 0.3359], ["H", 0.1667, 0.1667, 0.3359], ["H", 0.3333, 0.5, 0.3359], ["H", 0.5, 0.8333, 0.3359], ["H", 0.6667, 0.6667, 0.3359], ["H", 0.6667, 0.1667, 0.3359], ["H", 0.8333, 0.5, 0.3359], ["H", 0.0, 0.8333, 0.3359], ["H", 1.0, 0.3333, 0.3359], ["Ga", 0.0038, 0.4976, 0.0013], ["Ga", 0.1742, 0.8318, 0.0034], ["Ga", 0.0021, 0.9991, 0.0012], ["Ga", 0.1695, 0.3306, 0.0014], ["Ga", 0.3318, 0.6593, 0.9994], ["Ga", 0.334, 0.1653, 0.9974], ["Ga", 0.4995, 0.4997, 0.998], ["Ga", 0.6681, 0.8322, 0.0008], ["Ga", 0.5038, 0.0, 0.9996], ["Ga", 0.6714, 0.3366, 0.9997], ["Ga", 0.8385, 0.6666, 0.0024], ["Ga", 0.8328, 0.1638, 0.0042], ["N", 0.1685, 0.6616, 0.0143], ["N", 0.3398, 0.0035, 0.0132], ["N", 0.1699, 0.1644, 0.0136], ["N", 0.3354, 0.497, 0.0139], ["N", 0.4982, 0.8296, 0.013], ["N", 0.5017, 0.3339, 0.0117], ["N", 0.6688, 0.6644, 0.0126], ["N", 0.8353, 0.9973, 0.0148], ["N", 0.6665, 0.1685, 0.0139], ["N", 0.8377, 0.4997, 0.014], ["N", 0.004, 0.8326, 0.0147], ["N", 0.002, 0.3317, 0.0145], ["Ga", 0.1672, 0.6655, 0.0551], ["Ga", 0.3352, 0.002, 0.0544], ["Ga", 0.1678, 0.1664, 0.0545], ["Ga", 0.3341, 0.5, 0.0545], ["Ga", 0.4993, 0.8328, 0.0542], ["Ga", 0.4997, 0.3335, 0.0535], ["Ga", 0.6661, 0.6658, 0.0543], ["Ga", 0.8338, 0.999, 0.0554], ["Ga", 0.6657, 0.167, 0.0549], ["Ga", 0.8338, 0.4995, 0.055], ["Ga", 0.0004, 0.8335, 0.0553], ["Ga", 0.001, 0.3337, 0.0553], ["N", 0.0, 0.5, 0.0679], ["N", 0.1667, 0.8333, 0.0679], ["N", 0.0, 0.0, 0.0679], ["N", 0.1667, 0.3333, 0.0679], ["N", 0.3333, 0.6667, 0.0679], ["N", 0.3333, 0.1667, 0.0679], ["N", 0.5, 0.5, 0.0679], ["N", 0.6667, 0.8333, 0.0679], ["N", 0.5, 0.0, 0.0679], ["N", 0.6667, 0.3333, 0.0679], ["N", 0.8333, 0.6667, 0.0679], ["N", 0.8333, 0.1667, 0.0679], ["Ga", 0.0, 0.5, 0.109], ["Ga", 0.1667, 0.8333, 0.109], ["Ga", 0.0, 0.0, 0.109], ["Ga", 0.1667, 0.3333, 0.109], ["Ga", 0.3333, 0.6667, 0.109], ["Ga", 0.3333, 0.1667, 0.109], ["Ga", 0.5, 0.5, 0.109], ["Ga", 0.6667, 0.8333, 0.109], ["Ga", 0.5, 0.0, 0.109], ["Ga", 0.6667, 0.3333, 0.109], ["Ga", 0.8333, 0.6667, 0.109], ["Ga", 0.8333, 0.1667, 0.109], ["N", 0.1667, 0.6667, 0.1224], ["N", 0.3333, 1.0, 0.1224], ["N", 0.1667, 0.1667, 0.1224], ["N", 0.3333, 0.5, 0.1224], ["N", 0.5, 0.8333, 0.1224], ["N", 0.5, 0.3333, 0.1224], ["N", 0.6667, 0.6667, 0.1224], ["N", 0.8333, 1.0, 0.1224], ["N", 0.6667, 0.1667, 0.1224], ["N", 0.8333, 0.5, 0.1224], ["N", 0.0, 0.8333, 0.1224], ["N", 1.0, 0.3333, 0.1224], ["Ga", 0.1667, 0.6667, 0.1635], ["Ga", 0.3333, 1.0, 0.1635], ["Ga", 0.1667, 0.1667, 0.1635], ["Ga", 0.3333, 0.5, 0.1635], ["Ga", 0.5, 0.8333, 0.1635], ["Ga", 0.5, 0.3333, 0.1635], ["Ga", 0.6667, 0.6667, 0.1635], ["Ga", 0.8333, 1.0, 0.1635], ["Ga", 0.6667, 0.1667, 0.1635], ["Ga", 0.8333, 0.5, 0.1635], ["Ga", 0.0, 0.8333, 0.1635], ["Ga", 1.0, 0.3333, 0.1635], ["N", 0.0, 0.5, 0.1769], ["N", 0.1667, 0.8333, 0.1769], ["N", 0.0, 0.0, 0.1769], ["N", 0.1667, 0.3333, 0.1769], ["N", 0.3333, 0.6667, 0.1769], ["N", 0.3333, 0.1667, 0.1769], ["N", 0.5, 0.5, 0.1769], ["N", 0.6667, 0.8333, 0.1769], ["N", 0.5, 0.0, 0.1769], ["N", 0.6667, 0.3333, 0.1769], ["N", 0.8333, 0.6667, 0.1769], ["N", 0.8333, 0.1667, 0.1769], ["Ga", 0.0, 0.5, 0.218], ["Ga", 0.1667, 0.8333, 0.218], ["Ga", 0.0, 0.0, 0.218], ["Ga", 0.1667, 0.3333, 0.218], ["Ga", 0.3333, 0.6667, 0.218], ["Ga", 0.3333, 0.1667, 0.218], ["Ga", 0.5, 0.5, 0.218], ["Ga", 0.6667, 0.8333, 0.218], ["Ga", 0.5, 0.0, 0.218], ["Ga", 0.6667, 0.3333, 0.218], ["Ga", 0.8333, 0.6667, 0.218], ["Ga", 0.8333, 0.1667, 0.218], ["N", 0.1667, 0.6667, 0.2314], ["N", 0.3333, 1.0, 0.2314], ["N", 0.1667, 0.1667, 0.2314], ["N", 0.3333, 0.5, 0.2314], ["N", 0.5, 0.8333, 0.2314], ["N", 0.5, 0.3333, 0.2314], ["N", 0.6667, 0.6667, 0.2314], ["N", 0.8333, 1.0, 0.2314], ["N", 0.6667, 0.1667, 0.2314], ["N", 0.8333, 0.5, 0.2314], ["N", 0.0, 0.8333, 0.2314], ["N", 1.0, 0.3333, 0.2314], ["H", 0.3333, 1.0, 0.2528], ["H", 0.1667, 0.1667, 0.2528], ["H", 0.3333, 0.5, 0.2528], ["H", 0.5, 0.8333, 0.2528], ["H", 0.6667, 0.6667, 0.2528], ["H", 0.6667, 0.1667, 0.2528], ["H", 0.8333, 0.5, 0.2528], ["H", 0.0, 0.8333, 0.2528], ["H", 1.0, 0.3333, 0.2528], ["O", 0.2466, 0.5826, 0.8489], ["Pr", 0.1105, 0.636, 0.6657], ["Pr", 0.7612, 0.2096, 0.8296], ["Pr", 0.4031, 0.0749, 0.8584], ["Pr", 0.4518, 0.9296, 0.6786], ["O", 0.8239, 0.1634, 0.626], ["O", 0.5718, 0.7664, 0.8127], ["O", 0.5574, 0.9688, 0.8464], ["Pr", 0.4796, 0.7029, 0.8642], ["O", 0.8512, 0.055, 0.706], ["O", 0.1824, 0.3139, 0.6292], ["Al", 0.2638, 0.9492, 0.7963], ["O", 0.8735, 0.6707, 0.9623], ["O", 0.4232, 0.0175, 0.9042], ["Pr", 0.0691, 0.4373, 0.879], ["Al", 0.8879, 0.8647, 0.8689], ["Al", 0.6864, 0.3211, 0.7583], ["O", 0.177, 0.1468, 0.676], ["O", 0.8414, 0.51, 0.6749], ["Pr", 0.5161, 0.2248, 0.9285], ["O", 0.0697, 0.5506, 0.7792], ["O", 0.6808, 0.8562, 0.9626], ["O", 0.6987, 0.3742, 0.961], ["O", 0.7081, 0.0085, 0.9137], ["O", 0.9889, 0.2587, 0.8071], ["Al", 0.6706, 0.6837, 0.6394], ["O", 0.2598, 0.363, 0.7145], ["O", 0.3035, 0.6296, 0.9613], ["O", 0.5778, 0.4541, 0.907], ["O", 0.3373, 0.8528, 0.8113], ["O", 0.9853, 0.252, 0.9174], ["Pr", 0.9369, 0.6723, 0.7592], ["O", 0.6903, 0.1394, 0.6739], ["Al", 0.978, 0.3646, 0.7801], ["O", 0.1595, 0.6798, 0.8952], ["O", 0.2896, 0.6472, 0.63], ["O", 0.6392, 0.1696, 0.7387], ["O", 0.5297, 0.3232, 0.7664], ["Pr", 0.33, 0.8185, 0.9292], ["O", 0.8793, 0.554, 0.9116], ["Al", 0.8563, 0.5096, 0.9471], ["O", 0.4906, 0.5243, 0.9598], ["Pr", 0.7188, 0.5178, 0.8587], ["Al", 0.8627, 0.1057, 0.8957], ["Al", 0.1926, 0.33, 0.7481], ["O", 0.1256, 0.7474, 0.7289], ["O", 0.792, 0.6332, 0.6262], ["O", 0.8326, 0.1611, 0.965], ["O", 0.481, 0.8711, 0.7343], ["Pr", 0.0491, 0.0822, 0.8036], ["O", 0.0109, 0.9752, 0.9631], ["O", 0.2884, 0.4098, 0.9118], ["Pr", 0.7353, 0.8732, 0.7372], ["Pr", 0.6785, 0.6931, 0.9277], ["O", 0.4697, 0.4033, 0.6815], ["O", 0.6966, 0.7328, 0.6748], ["O", 0.6065, 0.0178, 0.7873], ["Al", 0.1823, 0.1565, 0.6393], ["O", 0.3237, 0.1512, 0.6263], ["O", 0.8852, 0.2077, 0.8667], ["O", 0.2995, 0.4894, 0.7661], ["O", 0.4632, 0.6818, 0.9155], ["Al", 0.414, 0.3939, 0.8899], ["Pr", 0.1205, 0.9348, 0.7059], ["Al", 0.6877, 0.0085, 0.9493], ["Pr", 0.8651, 0.2892, 0.7084], ["O", 0.0195, 0.302, 0.7496], ["O", 0.51, 0.5479, 0.6273], ["O", 0.3686, 0.029, 0.7663], ["O", 0.9744, 0.5244, 0.6255], ["O", 0.0875, 0.826, 0.7927], ["O", 0.9777, 0.461, 0.961], ["Pr", 0.1076, 0.6496, 0.8234], ["Pr", 0.6817, 0.5477, 0.7033], ["O", 0.6058, 0.2745, 0.8517], ["O", 0.8032, 0.3362, 0.785], ["O", 0.9219, 0.4726, 0.8485], ["O", 0.2289, 0.8784, 0.6734], ["O", 0.4668, 0.487, 0.8584], ["Pr", 0.8413, 0.008, 0.6591], ["Al", 0.8134, 0.493, 0.6391], ["O", 0.2595, 0.0715, 0.8194], ["O", 0.3487, 0.697, 0.6872], ["O", 0.9627, 0.7537, 0.8652], ["O", 0.7161, 0.7374, 0.8799], ["Al", 0.3218, 0.2663, 0.6968], ["O", 0.6964, 0.8402, 0.6251], ["Pr", 0.3336, 0.5035, 0.661], ["O", 0.0622, 0.8557, 0.9175], ["Al", 0.3696, 0.1825, 0.7543], ["O", 0.3384, 0.2101, 0.8928], ["O", 0.1445, 0.3213, 0.9631], ["O", 0.6208, 0.6294, 0.7477], ["Al", 0.0317, 0.8348, 0.9528], ["O", 0.9524, 0.0111, 0.8917], ["Al", 0.5223, 0.0143, 0.7557], ["Pr", 0.5008, 0.5157, 0.7853], ["O", 0.5337, 0.0102, 0.9607], ["O", 0.082, 0.4721, 0.6965], ["O", 0.7921, 0.4545, 0.7348], ["Al", 0.5154, 0.8944, 0.8128], ["O", 0.224, 0.2013, 0.7649], ["O", 0.8464, 0.9024, 0.7805], ["O", 0.7229, 0.6294, 0.8125], ["O", 0.5215, 0.0184, 0.6289], ["Al", 0.9865, 0.3069, 0.9516], ["Al", 0.3602, 0.5359, 0.9397], ["Al", 0.6775, 0.1708, 0.6384], ["O", 0.895, 0.7954, 0.7239], ["Al", 0.7522, 0.8017, 0.8102], ["O", 0.8707, 0.9197, 0.8354], ["Al", 0.0192, 0.7103, 0.8962], ["Pr", 0.1488, 0.1466, 0.9253], ["O", 0.173, 0.8224, 0.9651], ["Pr", 0.2557, 0.6351, 0.7338], ["O", 0.3435, 0.1494, 0.7184], ["O", 0.6848, 0.3275, 0.6266], ["O", 0.3334, 0.1694, 0.9587], ["O", 0.0167, 0.0172, 0.6281]]}, "structure_after_r2scan": {"lattice_angstrom": [[9.567, 5.524, 0.0], [-9.567, 5.524, 0.0], [0.0, 0.0, 47.656]], "sites_fractional": [["Ga", 0.9949, 0.5009, 0.5886], ["Ga", 0.1658, 0.835, 0.5822], ["Ga", 0.998, 0.0042, 0.5905], ["Ga", 0.1678, 0.3332, 0.5908], ["Ga", 0.3257, 0.6629, 0.5922], ["Ga", 0.3316, 0.1664, 0.5893], ["Ga", 0.497, 0.505, 0.5899], ["Ga", 0.6659, 0.8378, 0.5873], ["Ga", 0.4983, 0.998, 0.5897], ["Ga", 0.6623, 0.3308, 0.587], ["Ga", 0.8259, 0.6629, 0.5872], ["Ga", 0.8344, 0.168, 0.5883], ["N", 0.1627, 0.6664, 0.575], ["N", 0.3342, 0.0004, 0.5748], ["N", 0.164, 0.1663, 0.5751], ["N", 0.3299, 0.5007, 0.576], ["N", 0.4932, 0.8297, 0.5763], ["N", 0.4976, 0.3366, 0.5761], ["N", 0.6638, 0.6684, 0.5743], ["N", 0.8349, 0.0029, 0.5746], ["N", 0.6645, 0.1653, 0.5747], ["N", 0.8281, 0.4987, 0.574], ["N", 0.996, 0.8339, 0.5766], ["N", 0.0022, 0.337, 0.5764], ["Ga", 0.1669, 0.665, 0.5339], ["Ga", 0.3357, 0.002, 0.5337], ["Ga", 0.1661, 0.1672, 0.5348], ["Ga", 0.3326, 0.4999, 0.5352], ["Ga", 0.4982, 0.8323, 0.5351], ["Ga", 0.4995, 0.3346, 0.5348], ["Ga", 0.6653, 0.6663, 0.534], ["Ga", 0.834, 0.0007, 0.5342], ["Ga", 0.6666, 0.1663, 0.5342], ["Ga", 0.8327, 0.4995, 0.5338], ["Ga", 0.9979, 0.834, 0.5341], ["Ga", 0.0011, 0.3336, 0.5351], ["N", 0.0, 0.5, 0.5208], ["N", 0.1667, 0.8333, 0.5208], ["N", 0.0, 0.0, 0.5208], ["N", 0.1667, 0.3333, 0.5208], ["N", 0.3333, 0.6667, 0.5208], ["N", 0.3333, 0.1667, 0.5208], ["N", 0.5, 0.5, 0.5208], ["N", 0.6667, 0.8333, 0.5208], ["N", 0.5, 0.0, 0.5208], ["N", 0.6667, 0.3333, 0.5208], ["N", 0.8333, 0.6667, 0.5208], ["N", 0.8333, 0.1667, 0.5208], ["Ga", 0.0, 0.5, 0.4798], ["Ga", 0.1667, 0.8333, 0.4798], ["Ga", 0.0, 0.0, 0.4798], ["Ga", 0.1667, 0.3333, 0.4798], ["Ga", 0.3333, 0.6667, 0.4798], ["Ga", 0.3333, 0.1667, 0.4798], ["Ga", 0.5, 0.5, 0.4798], ["Ga", 0.6667, 0.8333, 0.4798], ["Ga", 0.5, 0.0, 0.4798], ["Ga", 0.6667, 0.3333, 0.4798], ["Ga", 0.8333, 0.6667, 0.4798], ["Ga", 0.8333, 0.1667, 0.4798], ["N", 0.1667, 0.6667, 0.4663], ["N", 0.3333, 1.0, 0.4663], ["N", 0.1667, 0.1667, 0.4663], ["N", 0.3333, 0.5, 0.4663], ["N", 0.5, 0.8333, 0.4663], ["N", 0.5, 0.3333, 0.4663], ["N", 0.6667, 0.6667, 0.4663], ["N", 0.8333, 1.0, 0.4663], ["N", 0.6667, 0.1667, 0.4663], ["N", 0.8333, 0.5, 0.4663], ["N", 0.0, 0.8333, 0.4663], ["N", 1.0, 0.3333, 0.4663], ["Ga", 0.1667, 0.6667, 0.4253], ["Ga", 0.3333, 1.0, 0.4253], ["Ga", 0.1667, 0.1667, 0.4253], ["Ga", 0.3333, 0.5, 0.4253], ["Ga", 0.5, 0.8333, 0.4253], ["Ga", 0.5, 0.3333, 0.4253], ["Ga", 0.6667, 0.6667, 0.4253], ["Ga", 0.8333, 1.0, 0.4253], ["Ga", 0.6667, 0.1667, 0.4253], ["Ga", 0.8333, 0.5, 0.4253], ["Ga", 0.0, 0.8333, 0.4253], ["Ga", 1.0, 0.3333, 0.4253], ["N", 0.0, 0.5, 0.4118], ["N", 0.1667, 0.8333, 0.4118], ["N", 0.0, 0.0, 0.4118], ["N", 0.1667, 0.3333, 0.4118], ["N", 0.3333, 0.6667, 0.4118], ["N", 0.3333, 0.1667, 0.4118], ["N", 0.5, 0.5, 0.4118], ["N", 0.6667, 0.8333, 0.4118], ["N", 0.5, 0.0, 0.4118], ["N", 0.6667, 0.3333, 0.4118], ["N", 0.8333, 0.6667, 0.4118], ["N", 0.8333, 0.1667, 0.4118], ["Ga", 0.0, 0.5, 0.3708], ["Ga", 0.1667, 0.8333, 0.3708], ["Ga", 0.0, 0.0, 0.3708], ["Ga", 0.1667, 0.3333, 0.3708], ["Ga", 0.3333, 0.6667, 0.3708], ["Ga", 0.3333, 0.1667, 0.3708], ["Ga", 0.5, 0.5, 0.3708], ["Ga", 0.6667, 0.8333, 0.3708], ["Ga", 0.5, 0.0, 0.3708], ["Ga", 0.6667, 0.3333, 0.3708], ["Ga", 0.8333, 0.6667, 0.3708], ["Ga", 0.8333, 0.1667, 0.3708], ["N", 0.1667, 0.6667, 0.3573], ["N", 0.3333, 1.0, 0.3573], ["N", 0.1667, 0.1667, 0.3573], ["N", 0.3333, 0.5, 0.3573], ["N", 0.5, 0.8333, 0.3573], ["N", 0.5, 0.3333, 0.3573], ["N", 0.6667, 0.6667, 0.3573], ["N", 0.8333, 1.0, 0.3573], ["N", 0.6667, 0.1667, 0.3573], ["N", 0.8333, 0.5, 0.3573], ["N", 0.0, 0.8333, 0.3573], ["N", 1.0, 0.3333, 0.3573], ["H", 0.3333, 1.0, 0.3359], ["H", 0.1667, 0.1667, 0.3359], ["H", 0.3333, 0.5, 0.3359], ["H", 0.5, 0.8333, 0.3359], ["H", 0.6667, 0.6667, 0.3359], ["H", 0.6667, 0.1667, 0.3359], ["H", 0.8333, 0.5, 0.3359], ["H", 0.0, 0.8333, 0.3359], ["H", 1.0, 0.3333, 0.3359], ["Ga", 0.0033, 0.4985, 0.001], ["Ga", 0.1749, 0.8327, 0.0034], ["Ga", 0.0033, 0.0004, 0.0007], ["Ga", 0.1693, 0.3307, 0.0013], ["Ga", 0.3317, 0.6596, 0.9989], ["Ga", 0.3355, 0.1663, 0.9968], ["Ga", 0.4993, 0.5009, 0.9978], ["Ga", 0.6692, 0.8342, 0.9995], ["Ga", 0.5044, 0.0005, 0.9985], ["Ga", 0.6702, 0.3364, 0.999], ["Ga", 0.8389, 0.668, 0.0025], ["Ga", 0.833, 0.1646, 0.0033], ["N", 0.1685, 0.6618, 0.0143], ["N", 0.3413, 0.0044, 0.013], ["N", 0.1713, 0.1651, 0.0134], ["N", 0.3351, 0.4976, 0.0138], ["N", 0.4992, 0.8305, 0.0124], ["N", 0.5021, 0.3352, 0.0116], ["N", 0.6693, 0.6665, 0.0124], ["N", 0.8361, 0.9986, 0.0143], ["N", 0.6667, 0.1688, 0.0135], ["N", 0.8371, 0.4999, 0.0138], ["N", 0.0048, 0.8338, 0.0147], ["N", 0.0016, 0.3326, 0.0144], ["Ga", 0.1672, 0.6654, 0.0549], ["Ga", 0.3358, 0.0024, 0.0541], ["Ga", 0.168, 0.1664, 0.0542], ["Ga", 0.334, 0.5001, 0.0543], ["Ga", 0.4994, 0.833, 0.0537], ["Ga", 0.4997, 0.3336, 0.0532], ["Ga", 0.666, 0.6664, 0.054], ["Ga", 0.8337, 0.9991, 0.0549], ["Ga", 0.6655, 0.167, 0.0544], ["Ga", 0.8335, 0.4993, 0.0547], ["Ga", 0.0005, 0.8338, 0.0552], ["Ga", 0.0007, 0.3337, 0.055], ["N", 0.0, 0.5, 0.0679], ["N", 0.1667, 0.8333, 0.0679], ["N", 0.0, 0.0, 0.0679], ["N", 0.1667, 0.3333, 0.0679], ["N", 0.3333, 0.6667, 0.0679], ["N", 0.3333, 0.1667, 0.0679], ["N", 0.5, 0.5, 0.0679], ["N", 0.6667, 0.8333, 0.0679], ["N", 0.5, 0.0, 0.0679], ["N", 0.6667, 0.3333, 0.0679], ["N", 0.8333, 0.6667, 0.0679], ["N", 0.8333, 0.1667, 0.0679], ["Ga", 0.0, 0.5, 0.109], ["Ga", 0.1667, 0.8333, 0.109], ["Ga", 0.0, 0.0, 0.109], ["Ga", 0.1667, 0.3333, 0.109], ["Ga", 0.3333, 0.6667, 0.109], ["Ga", 0.3333, 0.1667, 0.109], ["Ga", 0.5, 0.5, 0.109], ["Ga", 0.6667, 0.8333, 0.109], ["Ga", 0.5, 0.0, 0.109], ["Ga", 0.6667, 0.3333, 0.109], ["Ga", 0.8333, 0.6667, 0.109], ["Ga", 0.8333, 0.1667, 0.109], ["N", 0.1667, 0.6667, 0.1224], ["N", 0.3333, 1.0, 0.1224], ["N", 0.1667, 0.1667, 0.1224], ["N", 0.3333, 0.5, 0.1224], ["N", 0.5, 0.8333, 0.1224], ["N", 0.5, 0.3333, 0.1224], ["N", 0.6667, 0.6667, 0.1224], ["N", 0.8333, 1.0, 0.1224], ["N", 0.6667, 0.1667, 0.1224], ["N", 0.8333, 0.5, 0.1224], ["N", 0.0, 0.8333, 0.1224], ["N", 1.0, 0.3333, 0.1224], ["Ga", 0.1667, 0.6667, 0.1635], ["Ga", 0.3333, 1.0, 0.1635], ["Ga", 0.1667, 0.1667, 0.1635], ["Ga", 0.3333, 0.5, 0.1635], ["Ga", 0.5, 0.8333, 0.1635], ["Ga", 0.5, 0.3333, 0.1635], ["Ga", 0.6667, 0.6667, 0.1635], ["Ga", 0.8333, 1.0, 0.1635], ["Ga", 0.6667, 0.1667, 0.1635], ["Ga", 0.8333, 0.5, 0.1635], ["Ga", 0.0, 0.8333, 0.1635], ["Ga", 1.0, 0.3333, 0.1635], ["N", 0.0, 0.5, 0.1769], ["N", 0.1667, 0.8333, 0.1769], ["N", 0.0, 0.0, 0.1769], ["N", 0.1667, 0.3333, 0.1769], ["N", 0.3333, 0.6667, 0.1769], ["N", 0.3333, 0.1667, 0.1769], ["N", 0.5, 0.5, 0.1769], ["N", 0.6667, 0.8333, 0.1769], ["N", 0.5, 0.0, 0.1769], ["N", 0.6667, 0.3333, 0.1769], ["N", 0.8333, 0.6667, 0.1769], ["N", 0.8333, 0.1667, 0.1769], ["Ga", 0.0, 0.5, 0.218], ["Ga", 0.1667, 0.8333, 0.218], ["Ga", 0.0, 0.0, 0.218], ["Ga", 0.1667, 0.3333, 0.218], ["Ga", 0.3333, 0.6667, 0.218], ["Ga", 0.3333, 0.1667, 0.218], ["Ga", 0.5, 0.5, 0.218], ["Ga", 0.6667, 0.8333, 0.218], ["Ga", 0.5, 0.0, 0.218], ["Ga", 0.6667, 0.3333, 0.218], ["Ga", 0.8333, 0.6667, 0.218], ["Ga", 0.8333, 0.1667, 0.218], ["N", 0.1667, 0.6667, 0.2314], ["N", 0.3333, 1.0, 0.2314], ["N", 0.1667, 0.1667, 0.2314], ["N", 0.3333, 0.5, 0.2314], ["N", 0.5, 0.8333, 0.2314], ["N", 0.5, 0.3333, 0.2314], ["N", 0.6667, 0.6667, 0.2314], ["N", 0.8333, 1.0, 0.2314], ["N", 0.6667, 0.1667, 0.2314], ["N", 0.8333, 0.5, 0.2314], ["N", 0.0, 0.8333, 0.2314], ["N", 1.0, 0.3333, 0.2314], ["H", 0.3333, 1.0, 0.2528], ["H", 0.1667, 0.1667, 0.2528], ["H", 0.3333, 0.5, 0.2528], ["H", 0.5, 0.8333, 0.2528], ["H", 0.6667, 0.6667, 0.2528], ["H", 0.6667, 0.1667, 0.2528], ["H", 0.8333, 0.5, 0.2528], ["H", 0.0, 0.8333, 0.2528], ["H", 1.0, 0.3333, 0.2528], ["O", 0.2663, 0.6086, 0.8496], ["Pr", 0.1053, 0.6339, 0.664], ["Pr", 0.7832, 0.241, 0.8346], ["Pr", 0.4187, 0.0838, 0.8572], ["Pr", 0.4373, 0.924, 0.6767], ["O", 0.8196, 0.1627, 0.6265], ["O", 0.5826, 0.7789, 0.8151], ["O", 0.5879, 0.014, 0.8395], ["Pr", 0.494, 0.7109, 0.8644], ["O", 0.8464, 0.072, 0.7079], ["O", 0.1864, 0.3175, 0.6291], ["Al", 0.2655, 0.9641, 0.7992], ["O", 0.873, 0.6727, 0.9625], ["O", 0.4212, 0.0094, 0.902], ["Pr", 0.096, 0.4424, 0.8782], ["Al", 0.9012, 0.8685, 0.8715], ["Al", 0.6776, 0.3358, 0.7614], ["O", 0.1839, 0.1598, 0.6772], ["O", 0.8294, 0.5101, 0.6758], ["Pr", 0.5158, 0.2207, 0.9263], ["O", 0.0461, 0.5606, 0.7842], ["O", 0.6864, 0.8606, 0.9613], ["O", 0.6939, 0.3711, 0.9603], ["O", 0.7175, 0.0291, 0.9119], ["O", 0.9939, 0.2768, 0.8077], ["Al", 0.6701, 0.6881, 0.6396], ["O", 0.2453, 0.3705, 0.716], ["O", 0.3023, 0.6302, 0.961], ["O", 0.5765, 0.4553, 0.9079], ["O", 0.3467, 0.8749, 0.8143], ["O", 0.9939, 0.262, 0.9172], ["Pr", 0.9313, 0.696, 0.7642], ["O", 0.6814, 0.1342, 0.6741], ["Al", 0.9671, 0.377, 0.782], ["O", 0.147, 0.6575, 0.8998], ["O", 0.2801, 0.6423, 0.6291], ["O", 0.6309, 0.1887, 0.7401], ["O", 0.522, 0.3436, 0.7695], ["Pr", 0.3231, 0.8164, 0.9294], ["O", 0.8626, 0.5603, 0.9123], ["Al", 0.8512, 0.5092, 0.9471], ["O", 0.4911, 0.5292, 0.9598], ["Pr", 0.7245, 0.5286, 0.8607], ["Al", 0.8786, 0.1144, 0.8955], ["Al", 0.1837, 0.3485, 0.7502], ["O", 0.1218, 0.7676, 0.7357], ["O", 0.787, 0.6327, 0.626], ["O", 0.8324, 0.1632, 0.9642], ["O", 0.4359, 0.8976, 0.7252], ["Pr", 0.056, 0.1026, 0.8091], ["O", 0.0162, 0.9782, 0.9627], ["O", 0.2907, 0.4164, 0.9114], ["Pr", 0.7465, 0.9029, 0.7425], ["Pr", 0.6826, 0.6859, 0.9286], ["O", 0.47, 0.4177, 0.686], ["O", 0.7025, 0.746, 0.6742], ["O", 0.5807, 0.9611, 0.7756], ["Al", 0.1796, 0.1577, 0.6407], ["O", 0.3137, 0.1429, 0.6262], ["O", 0.9229, 0.2103, 0.865], ["O", 0.2952, 0.5141, 0.7659], ["O", 0.4687, 0.6908, 0.9153], ["Al", 0.4164, 0.3967, 0.8901], ["Pr", 0.1245, 0.9417, 0.7092], ["Al", 0.6893, 0.0111, 0.9474], ["Pr", 0.8497, 0.2949, 0.7104], ["O", 0.0113, 0.325, 0.7504], ["O", 0.5084, 0.5501, 0.6278], ["O", 0.3687, 0.0487, 0.7694], ["O", 0.9633, 0.5214, 0.6253], ["O", 0.0897, 0.8416, 0.7982], ["O", 0.975, 0.4626, 0.9607], ["Pr", 0.1115, 0.6686, 0.8264], ["Pr", 0.6897, 0.5732, 0.7061], ["O", 0.6182, 0.2883, 0.8585], ["O", 0.7852, 0.3271, 0.7878], ["O", 0.9333, 0.4811, 0.8525], ["O", 0.2076, 0.8682, 0.6738], ["O", 0.4708, 0.4937, 0.8591], ["Pr", 0.8313, 0.0077, 0.6613], ["Al", 0.8041, 0.4915, 0.6402], ["O", 0.2681, 0.0926, 0.8216], ["O", 0.3377, 0.6889, 0.6851], ["O", 0.973, 0.7548, 0.8658], ["O", 0.7282, 0.7406, 0.8818], ["Al", 0.3175, 0.2786, 0.7004], ["O", 0.6928, 0.8425, 0.6249], ["Pr", 0.3323, 0.5016, 0.662], ["O", 0.0681, 0.8514, 0.9176], ["Al", 0.3602, 0.2001, 0.7588], ["O", 0.34, 0.2131, 0.8931], ["O", 0.1411, 0.3173, 0.9633], ["O", 0.6208, 0.6577, 0.7479], ["Al", 0.034, 0.8362, 0.9526], ["O", 0.9624, 0.0128, 0.8948], ["Al", 0.5023, 0.0223, 0.7515], ["Pr", 0.4999, 0.5416, 0.7852], ["O", 0.5332, 0.0087, 0.9595], ["O", 0.0668, 0.4865, 0.6992], ["O", 0.786, 0.4767, 0.7397], ["Al", 0.5245, 0.9072, 0.8097], ["O", 0.2169, 0.2237, 0.7689], ["O", 0.861, 0.9169, 0.7839], ["O", 0.7304, 0.6388, 0.8133], ["O", 0.5182, 0.0196, 0.6277], ["Al", 0.9873, 0.3102, 0.9513], ["Al", 0.3663, 0.5459, 0.9389], ["Al", 0.6725, 0.1692, 0.639], ["O", 0.8945, 0.8148, 0.7254], ["Al", 0.7639, 0.8125, 0.8131], ["O", 0.8795, 0.9257, 0.8388], ["Al", 0.0166, 0.7014, 0.8972], ["Pr", 0.1562, 0.1567, 0.9266], ["O", 0.1741, 0.8231, 0.9654], ["Pr", 0.24, 0.6459, 0.7321], ["O", 0.3304, 0.1612, 0.7231], ["O", 0.6791, 0.3258, 0.6266], ["O", 0.3391, 0.1705, 0.9581], ["O", 0.0108, 0.0235, 0.6293]]}, "definitions": "The barrier for holes is the channel's valence edge less the insulator's, and that for electrons is the insulator's conduction edge less the channel's. By our own rule, the glass's valence edge passes over one filled level for every 20 anions, which in oxides usually puts it 0.2 to 0.7 eV under the highest, and with nitrogen can put it further. Its conduction edge passes over up to as many empty levels that are spread over fewer than ten atoms.", "run_times": ["r²SCAN and HSE06 on the channel's crystal in our DFT code (4 atoms): 11 s on 16 vCPUs (Intel Xeon).", "melt, quench and vibrations of the glass with PET-MAD, 6 runs (105 atoms): 2,364 to 2,852 s each on 4 vCPUs (AMD EPYC).", "r²SCAN relaxation of the glass in our DFT code, 6 runs (105 atoms): 169 to 544 s each on 16 vCPUs (AMD EPYC, Intel Xeon).", "levels of the glass in our DFT code, once with HSE06 and twice with dielectric-dependent PBE0, 6 runs (105 atoms): 219 to 388 s each on 16 vCPUs (AMD EPYC, Intel Xeon).", "melt and quench of the insulator on the channel with PET-MAD, 10 runs (287 atoms): 697 to 2,554 s each on 16 vCPUs (AMD EPYC, Intel Xeon).", "r²SCAN relaxation of the stack in our DFT code, 10 runs (377 atoms): 409 to 869 s each on 16 vCPUs (AMD EPYC)."]}